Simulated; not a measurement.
{"fragment": "SiH2", "formula": "SiH2", "face": "NiSi(010)", "about": "Part of a network of reactions for the thermal atomic layer deposition of NiSi on itself. The slab was cut from the crystal at rev-vdW-DF2's lattice (a = 5.156, b = 3.364, c = 5.600 Å), and is 6.7 Å thick, with its lowest 40% of atoms held and Ni and Si outermost. In rev-vdW-DF2 its surface energy is 16% above that of the lowest face that was tried, (111), at chemical potentials midway between those of the film's equilibria with its two neighbouring solids. In rev-vdW-DF2's tests of this slab with Cl, CO and an adatom, a finer k-mesh than the energies' moved an energy of adsorption by up to 0.01 eV (0.9%), a wider cell (where the site was the same) by 0.05 eV (3.9%), and more held layers by 0.03 eV (2.3%), where the percentages are of those energies' mean size. Large adsorbates in the wide cell also shift the top atoms sideways, by up to 0.5 Å, which those tests don't cover. ", "method": "Plane-wave PAW DFT. rev-vdW-DF2 made the structures and vibrations, from starts that learned potentials proposed, and r²SCAN+rVV10, optB88-vdW and RPBE are single points on those structures. optB88-vdW is close kin to rev-vdW-DF2, so their agreement shows little, and RPBE has no dispersion, so it binds large fragments too weakly. A star marks what is adsorbed. Each fragment is alone in its cell on a clean face, where a film that grows is crowded and rough. Energies are electronic, with no zero-point energy unless they say so. The slab is Ni40Si40, with its lowest 32 atoms held, in a cell of 1.16 nm² by 22.5 Å, with a dipole correction. Its k-mesh is 2×2 shifted for structures and 3×3 shifted for energies, which are extrapolated from a Gaussian smearing of 0.2 eV. Each energy had a search for lower electronic states. rev-vdW-DF2's also tested for a magnet, and the other methods have spin only where it found one. Free molecules and solids were relaxed in rev-vdW-DF2 too, in cells and meshes of their own, and each method has one cutoff for them and the slab. Atoms count as bonded within 1.22 times the sum of their covalent radii plus 0.1 Å, and hollows of different stacking aren't told apart. Wavenumbers are with the slab held still, so by the reduced mass the stretch of a bond to one of its atoms is too low, by up to about half where that atom is much the lighter.", "search": "The learned potential PET-MAD relaxed 32 starts, which were made by docking it at random sites. It then tried 16 changes to the lowest. Another learned potential relaxed 96 more starts. DFT relaxed 3 of the proposed structures.", "known_errors": ["Against 9 binding energies of H, O and small molecules on Ru, Rh and Ir, derived from measurements, the mean absolute error was 0.33 eV (29% of the mean size) in rev-vdW-DF2, 0.49 (43%) in r²SCAN+rVV10, 0.33 (29%) in optB88-vdW and 0.29 (25%) in RPBE. In rev-vdW-DF2, all of them were too strong. RPBE's error is mostly that of NH₃ and two alkanes, which it binds too weakly or not at all. In rev-vdW-DF2, 7 differences between them of over 0.2 eV (0.61 on average) were 25% off, and 100% had the right sign. So rev-vdW-DF2 missed our pass mark (0.2 eV and 25%, with differences under 50% off and 85% right in sign). Trends between faces are barely tested. No measured case had a halogen, a precursor or a large ligand, or was on Mo or a compound.", "A random 75 early fragments were searched again, about three times as hard and from another seed. In rev-vdW-DF2 that found a state over 0.1 eV lower (3% of a mean formation energy) in 6 of them, by at most 0.8 eV. The larger ones among them had had about 50 to 65 starts on PET-MAD, where later ones have 112."], "formation_energy_eV": {"reaction": "SiH4(g) → SiH2* + H2(g)", "rev-vdW-DF2": -1.14, "r²SCAN+rVV10": -1.38, "optB88-vdW": -1.03, "RPBE": -0.73, "range": "0.65 eV, 61% of their mean size (0.35 eV without RPBE)", "signs": "agree"}, "in_rev-vdW-DF2": {"bonded": "Si to 1 Ni and 2 Si; H to 1 Ni", "bonds_to_the_slab_Å": {"Si1–Si(s)": [2.31, 2.34], "Si1–Ni(s)": [2.51], "H2–Ni(s)": [1.68]}, "own_bonds_Å": {"Si1–H2": 1.61, "Si1–H3": 1.5}, "bader_charge_e": -0.03, "bader_charges_e": {"Si1": 1.14, "H2": -0.56, "H3": -0.61}, "work_function_eV": {"clean": 5.01, "with_it": 4.85}, "d_band_centre_of_the_bonded_atoms_when_clean_eV": -1.77, "largest_move_of_a_slab_atom_Å": 0.15, "wavenumbers_cm-1": "166 289 307 418 526 627 1248 1508 2101", "poses_and_their_eV_above_it_on_the_structures_mesh": [["Si to 1 Ni and 2 Si; H to 1 Ni", 0.0], ["Si to 1 Ni and 2 Si; H to 1 Si", 0.15], ["Si to 2 Ni and 2 Si; H to 1 Ni", 0.3]], "structure_Å": "Si1 0.00 0.00 1.53; H2 -1.34 0.89 1.41; H3 0.11 -0.17 3.01; Si(s) 1.53 1.02 0.08; Si(s) -0.55 -1.68 0.05; Ni(s) -2.03 0.16 0.06"}, "run_times": ["a search for a fragment's poses with the learned potential PET-MAD (83 atoms): 127 s on 16 vCPUs (AMD EPYC).", "relaxations with a learned potential, and not DFT (83 atoms): 10 s on one shared H100.", "rev-vdW-DF2 relaxation of a slab, 4 runs (80 to 83 atoms): 40 to 125 s each on 16 vCPUs (AMD EPYC, Intel Xeon).", "rev-vdW-DF2 single point on a slab, with a search for lower electronic states, 3 runs (80 to 83 atoms): 25 to 288 s each on 16 vCPUs (AMD EPYC, Intel Xeon).", "r²SCAN+rVV10 single point on a slab, with a search for lower electronic states, 2 runs (80 to 83 atoms): 243 to 246 s each on 16 vCPUs (Intel Xeon).", "optB88-vdW single point on a slab, with a search for lower electronic states, 2 runs (80 to 83 atoms): 48 to 67 s each on 16 vCPUs (Intel Xeon).", "RPBE single point on a slab, with a search for lower electronic states, 2 runs (80 to 83 atoms): 28 to 36 s each on 16 vCPUs (AMD EPYC).", "rev-vdW-DF2 force constants of an adsorbate by finite differences in the DFT code (83 atoms): 516 s on 16 vCPUs (Intel Xeon)."]}